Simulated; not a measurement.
{"formula": "Y2In3Sn3", "space_group": "Pmmm", "property": "electric field gradients and quadrupole couplings", "method": {"name": "r²SCAN", "program": "dft", "known_error": "In our tests on 74 crystals, 83 quadrupole couplings of various elements lay typically 10% from the measured ones, and within 25% four times in five, though small ones can be far off."}, "notes": ["The gradients are for atoms at rest. Vzz is the tensor's principal value of largest size. A coupling is the size of eQVzz/h, for the isotope's tabulated quadrupole moment Q (Stone, IAEA, INDC(NDS)-0833, 2021). A site's number counts its element's sites in the structure's order.", "Spin–orbit coupling is left out, which can move the gradients at and beside In and Sn. In our tests it moved some heavy elements' by next to nothing, and Bi's in Bi₂Se₃ by over half.", "The remaining notes are on the crystal's structure and ground state.", "r²SCAN puts grey tin, the reference for Sn, about 0.1 eV per atom too far below white tin, the metal (against the real difference in Mehl et al., arXiv:2010.07168). So a metal's formation energy can be about 0.1 eV too high for each Sn atom, as our fit to measured intermetallics also finds, with a wide scatter. That changes its energy above the hull only where elemental Sn is a competing phase."], "caution": "Some of these results are doubtful; see the notes after them.", "structure": {"cell": {"a": 4.697, "b": 4.743, "c": 9.08}, "sites": [["Y", "2q", 0, 0, 0.2531], ["In", "1e", 0, 0.5, 0], ["In", "2t", 0.5, 0.5, 0.247], ["Sn", "1b", 0.5, 0, 0], ["Sn", "1d", 0.5, 0, 0.5], ["Sn", "1g", 0, 0.5, 0.5]], "relaxed_in": "r²SCAN", "starting_structure": "a calculated one from the Materials Project"}, "values": {"sites": {"Y": {"Vzz_1e21_V_per_m2": -0.49, "asymmetry": 0.36}, "In1": {"Vzz_1e21_V_per_m2": 10.4, "asymmetry": 0.6, "Vzz_axis": "along a", "isotope": "115In", "quadrupole_coupling_size_MHz": 194, "highest_NQR_line_MHz": 31.3}, "In2": {"Vzz_1e21_V_per_m2": 9.1, "asymmetry": 0.26, "Vzz_axis": "along c", "isotope": "115In", "quadrupole_coupling_size_MHz": 170, "highest_NQR_line_MHz": 28.2}, "Sn1": {"Vzz_1e21_V_per_m2": 17.7, "asymmetry": 0.04}, "Sn2": {"Vzz_1e21_V_per_m2": 18.8, "asymmetry": 0.31}, "Sn3": {"Vzz_1e21_V_per_m2": 16.2, "asymmetry": 0.31}}}, "ground_state": {"method": "r²SCAN", "program": "dft", "energy_above_hull_meV_per_atom": 27, "magnetic_order": "none"}, "notes_on_the_results": {"notes": ["By Löwdin's projections, In1's p orbital along the axis of Vzz holds 0.56 electrons, and the two across it 0.73 each on average; In2's p orbital along the axis of Vzz holds 0.57 electrons, and the two across it 0.72 each on average. These counts move charge from anions to cations, so they compare only between sites with like neighbours, and to about 0.03 electron. In our tests an imbalance of under 0.2 electron followed the gradient poorly.", "At Y, Sn1, Sn2 and Sn3, a coarser mesh of k-points may change the gradient by up to a quarter, or by 0.04 × 10²¹ V/m² where it is small."]}, "run_times": {"this_property": ["r²SCAN single point with electric field gradients, 2 runs (8 atoms): 10 s (900 k-points) and 18 s (2,002 k-points) on 16 vCPUs (AMD EPYC).", "r²SCAN single point (8 atoms, 448 k-points): 25 s on 4 vCPUs (AMD EPYC).", "Together these used 9.1 vCPU-minutes."]}}